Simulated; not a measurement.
{"formula": "AgRhS2", "space_group": "R-3m", "property": "orbital make-up of the electronic states", "method": {"name": "r²SCAN, with Löwdin's projections of the states", "program": "our DFT code", "known_error": "In our tests on 61 crystals, our DFT code and VASP agreed within 0.05 eV on a centre and 1 point on a share nine times in ten, but another choice of orbitals often changes a share by 10 to 60% of itself, and typically moves a centre by 0.1 eV, or by 0.3 for an early metal's d and 0.7 for a metal's p."}, "notes": ["Our DFT code projects the states on free atoms' orbitals, made orthogonal by Löwdin's method, and our own script averages over energy, so counts and shares are approximate.", "A shell's centre is the mean energy of the middle 80% of its filled states, over all its element's atoms, and its marks are the means around their 10% and 90% points. Its count includes its share of the bonds, so a formally empty shell has one too.", "Energies are from the valence-band top, and states are counted down to −12 eV, or −17 for S 3p. A shell may have gaps between its marks, so its centre is a mean and needn't be a level. Weight in a distant band can pull a mark far out, and the centre too.", "The shares of the highest filled and the lowest empty state are means over any states that are degenerate with them. Those within 0.3 eV can differ, since a flatter band nearby can outweigh that state.", "The rest of the states lies in shells that aren't named, such as most elements' outer s, or in no orbital, as between the atoms. Most metals' empty p shells aren't projected on, so their neighbours' counts and shares take in part of that weight.", "The remaining notes are on the crystal's structure and ground state.", "r²SCAN puts Cu's and Ag's filled d levels too high, so such a compound's gap is typically 0.6 to 1.1 eV too narrow, and can close."], "structure": {"cell": {"a": 3.534, "c": 21.439}, "sites": [["Ag", "3a", 0, 0, 0], ["Rh", "3b", 0, 0, 0.5], ["S", "6c", 0, 0, 0.1107]], "relaxed_in": "r²SCAN", "starting_structure": "a calculated one from the Open Quantum Materials Database"}, "values": {"filled_shells": {"Ag 4d": {"electrons_per_atom": 9.8, "centre_eV": -3.72, "lower_mark_eV": -5.0, "upper_mark_eV": -2.7}, "Rh 4d": {"electrons_per_atom": 7.8, "centre_eV": -2.42, "lower_mark_eV": -5.3, "upper_mark_eV": -0.5}, "S 3p": {"electrons_per_atom": 4.5, "centre_eV": -3.55, "lower_mark_eV": -6.0, "upper_mark_eV": -0.6}}, "shares_within_0.3_eV_of_the_valence_band_top_percent": {"S 3p": 56, "Rh 4d": 39, "Ag 4d": 3, "the rest": 3}, "shares_within_0.3_eV_of_the_conduction_band_bottom_percent": {"Rh 4d": 42, "S 3p": 18, "Ag 4d": 3, "the rest": 37}, "shares_of_the_highest_filled_state_percent": {"S 3p": 50, "Rh 4d": 45, "Ag 4d": 3, "the rest": 3}, "shares_of_the_lowest_empty_state_percent": {"Rh 4d": 45, "S 3p": 13, "Ag 4d": 3, "the rest": 39}}, "ground_state": {"method": "r²SCAN", "program": "our DFT code", "energy_above_hull_meV_per_atom": 0, "magnetic_order": "none"}, "run_times": {"this_property": ["Our DFT code, r²SCAN single point with density of states (4 atoms, 8×8×8 k-mesh, 18×18×18 k-mesh for the density of states): 17 s on 4 vCPUs (AMD EPYC)."]}}